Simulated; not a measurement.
{"formula": "Ag4ZrSe4", "space_group": "I-42m", "property": "Seebeck coefficient against doping and temperature", "of": {"carriers": "electrons"}, "method": {"name": "Boltzmann equation at a constant relaxation time, on HSE06's bands with spin–orbit coupling, as our own script fitted them to its levels and r²SCAN's", "program": "The DFT code and BoltzTraP2 26.3.1", "known_error": "In our only tests with gaps over 1 eV in r²SCAN, on three oxides and TiCoSb, whose gaps reach 2.2 eV, it fell short of all 14 measured coefficients, typically by a third."}, "notes": ["BoltzTraP2 interpolated the bands from 133 k-points that symmetry leaves distinct, and misses further points near the edges by about 2 meV.", "Each mass is that of one parabolic band with as many electrons and the same conductivity or Seebeck coefficient.", "The values without an axis are for grains of all orientations side by side.", "While one sign of carrier conducts, the coefficient depends on how the relaxation time changes with energy, and not on its length. The second set of values has scattering in proportion to the density of states, which in doped crystals missed measurements by more, nearly always falling short, and sometimes had the wrong sign.", "The highest power factor is sought among the dopings of 10¹⁷ to 10²¹ per cm³ that give the coefficient the carriers' own sign, and leave the Fermi level within 0.5 eV of the gap.", "Doping only moves the Fermi level in the static crystal's bands, which is crude at 10²¹ per cm³. Phonon drag and polarons are left out, and whether the crystal can be so doped or so heated isn't calculated.", "The remaining notes are on the crystal's structure and ground state.", "r²SCAN+rVV10 puts Cu's and Ag's filled d levels too high, so such a compound's gap is typically 0.6 to 1.1 eV too narrow, and can close."], "caution": "Some of these results are doubtful; see the notes after them.", "values": {"net_doping_per_cm3": [1e+18, 1e+19, 1e+20, 1e+21], "seebeck_coefficient_microvolt_per_K": {"300 K": [-360, -174, -51, null], "600 K": [-451, -258, -97, null], "900 K": [-506, -311, -136, null]}, "seebeck_coefficient_with_scattering_by_density_of_states_microvolt_per_K": {"300 K": [-308, -131, -27, null], "600 K": [-398, -207, -57, null], "900 K": [-450, -255, -85, null]}, "seebeck_coefficient_by_axis_microvolt_per_K": {"a": {"300 K": [-359, -174, -51, null], "600 K": [-452, -258, -98, null], "900 K": [-507, -312, -137, null]}, "c": {"300 K": [-360, -175, -50, null], "600 K": [-451, -257, -95, null], "900 K": [-504, -308, -131, null]}}, "conductivity_over_relaxation_time_1e18_per_ohm_m_s": {"300 K": [0.078, 0.76, 6.8, null], "600 K": [0.073, 0.72, 6.6, null], "900 K": [0.069, 0.68, 6.3, null]}, "conductivity_over_relaxation_time_by_axis_1e18_per_ohm_m_s": {"a": {"300 K": [0.084, 0.83, 7.4, null], "600 K": [0.08, 0.79, 7.2, null], "900 K": [0.075, 0.75, 6.9, null]}, "c": {"300 K": [0.064, 0.63, 5.6, null], "600 K": [0.061, 0.6, 5.4, null], "900 K": [0.057, 0.56, 5.1, null]}}, "fermi_level_above_the_conduction_band_bottom_eV": {"300 K": [-0.04, 0.03, 0.2, null], "600 K": [-0.14, -0.01, 0.19, null], "900 K": [-0.26, -0.08, 0.17, null]}, "conductivity_mass_in_electron_masses": {"300 K": [0.36, 0.37, 0.41, null], "600 K": [0.38, 0.39, 0.43, null], "900 K": [0.41, 0.41, 0.45, null]}, "seebeck_mass_in_electron_masses": {"300 K": [0.35, 0.35, 0.37, null], "600 K": [0.36, 0.36, 0.37, null], "900 K": [0.37, 0.37, 0.38, null]}, "highest_power_factor_over_relaxation_time_1e10_W_per_m_K2_s": {"300 K": 2.4, "600 K": 6.6, "900 K": 12}, "doping_at_that_power_factor_per_cm3": {"300 K": 2e+19, "600 K": 5e+19, "900 K": 9e+19}, "seebeck_coefficient_at_that_power_factor_microvolt_per_K": {"300 K": -135, "600 K": -136, "900 K": -140}, "gap_of_these_bands_eV": 1.9}, "structure": {"cell": {"a": 6.235, "c": 11.824}, "sites": [["Ag", "4c", 0, 0.5, 0], ["Ag", "4e", 0, 0, 0.2642], ["Zr", "2a", 0, 0, 0], ["Se", "8i", 0.2375, 0.2375, 0.1251]], "relaxed_in": "r²SCAN+rVV10", "starting_structure": "a calculated one from the Alexandria database"}, "ground_state": {"method": "r²SCAN+rVV10", "program": "dft", "energy_above_hull_meV_per_atom": 80, "magnetic_order": "none"}, "notes_on_the_results": {"notes": ["The bands are r²SCAN's, corrected by a fit to HSE06's own levels at 35 k-points. Near the edges the fit misses a point that is left out of it by about 3 meV, on average.", "The bands have a gap of 1.90 eV, against a gap of 1.35 eV in r²SCAN with spin–orbit coupling.", "Within 0.3 eV of their bottom, the conduction bands have minima at Γ (one valley).", "A null Seebeck coefficient at one doping is where the Fermi level would lie over 0.5 eV beyond the gap, which wasn't calculated."]}, "run_times": {"this_property": ["r²SCAN single point, 2 runs (9 atoms): 7 s (36 k-points) and 15 s (200 k-points) on 4 vCPUs (AMD EPYC).", "r²SCAN single point with band energies, 3 runs (9 atoms, 36 k-points): from 10 s (bands at 14 k-points) to 18 s (bands at 50 k-points) on 4 vCPUs (AMD EPYC), summing to 40 s.", "r²SCAN+SOC single point with band energies, 4 runs (9 atoms, 36 k-points): from 12 s (bands at 32 k-points) to 35 s (bands at 51 k-points) on 16 vCPUs (AMD EPYC), summing to 80 s.", "r²SCAN+SOC single point with band energies, 2 runs (9 atoms, 36 k-points): 27 s (bands at 5 k-points) and 41 s (bands at 12 k-points) on 4 vCPUs (Intel Xeon).", "Gaussian-process model of a hybrid's correction to the bands, 3 runs: 1 s each on 4 vCPUs (Intel Xeon), summing to 3 s.", "HSE06+SOC single point with band energies, 2 runs (9 atoms, 16 k-points, light settings): 1.9 min (bands at 18 k-points) and 2.0 min (bands at 12 k-points) on 16 vCPUs.", "BoltzTraP2, band interpolation and Boltzmann transport (9 atoms, 14 bands, 133 irreducible k-points): 6 s on 4 vCPUs (Intel Xeon).", "BoltzTraP2, band interpolation and search for valleys (9 atoms, 14 bands, 133 irreducible k-points): 2 s on 4 vCPUs (Intel Xeon).", "Together these used 94 vCPU-minutes."]}}